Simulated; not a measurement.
{"formula": "Rb2K3F5", "space_group": "C2/m", "property": "band gap", "method": {"name": "HSE06, without phonons or spin–orbit coupling, but for the values that name the coupling", "program": "dft"}, "values": {"band_gap_eV": 7.56, "gap_type": "direct", "valence_top_at": "Γ", "conduction_bottom_at": "Γ", "least_direct_gap_eV": 7.56, "band_gap_with_spin_orbit_eV": 7.56}, "structure": {"cell": {"a": 13.678, "b": 3.78, "c": 9.846, "beta": 126.06}, "sites": [["Rb", "4i", 0.1755, 0, 0.7725], ["K", "2a", 0, 0, 0], ["K", "4i", 0.3871, 0, 0.6245], ["F", "2d", 0, 0.5, 0.5], ["F", "4i", 0.2028, 0, 0.3068], ["F", "4i", 0.4054, 0, 0.0865]], "relaxed_in": "r²SCAN", "starting_structure": "a calculated one from the Alexandria database"}, "ground_state": {"method": "r²SCAN", "program": "dft", "energy_above_hull_meV_per_atom": 41, "band_gap_eV": 6.25, "magnetic_order": "none"}, "notes_on_the_results": {"notes": ["Spin–orbit coupling doesn't change the gap in r²SCAN on this structure, and so is taken not to change HSE06's."], "on_the_method": {"known_error": "In our tests on 19 halides to which it gave over 6 eV, HSE06 was 2 eV narrower than the measured gap on average."}}, "run_times": {"this_property": ["HSE06 single point with band energies (10 atoms, 30 k-points, bands at 4 k-points): 13 s on 16 vCPUs (Intel Xeon).", "r²SCAN+SOC single point with band energies (10 atoms, 48 k-points, with a search for the band edges over many further k-points): 5 s on 16 vCPUs (AMD EPYC).", "Together these used 4.8 vCPU-minutes.", "Of these, the runs added for a study of the band edges with spin–orbit coupling (methods run: r²SCAN+SOC) used 80 vCPU-seconds.", "A calculation may also rest on runs that weren't added for it."]}}